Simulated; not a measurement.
{"formula": "Rb2CoSe2", "space_group": "Ibam", "property": "magnetic ordering temperature, exchange couplings and magnons", "method": {"name": "r²SCAN linear response, with a classical Monte Carlo", "program": "The DFT code and UppASD 6.0.2", "known_error": "On insulators it came within a fifth of the measured ordering temperature for 10 of 16 in our first test, but within a quarter for only 3 of 11 in a second, where it gave 0.5 to 5 times the measured one."}, "notes": ["The spins are turned slightly, with all the electrons free to relax, and the energy is mapped on E = −Σ J e·e over pairs of unit vectors, so a positive J favours parallel spins.", "The response is on a k-mesh of 75 points, with 112 empty bands and a smearing of 0.05 eV.", "The Curie–Weiss temperature is much rougher than an ordering temperature, and can have the wrong sign where couplings compete.", "A coupling's neighbours are the number of such pairs that an atom of its first site has, on average.", "With the same couplings, quantum spins S would have mean-field and Curie–Weiss temperatures (S + 1)/S times as large as these classical ones.", "The remaining notes are on the crystal's structure and ground state.", "Without a U, the gap in r²SCAN+rVV10 of a compound with moments on an open d shell can be several times too narrow.", "r²SCAN+rVV10 can choose the wrong magnetic order, or give one to a crystal that really has none."], "caution": "Some of these results are doubtful; see the notes after them.", "values": {"neel_temperature_K": null, "mean_field_temperature_K": 369, "curie_weiss_temperature_K": -355, "model_keeps_the_order": true, "magnon_bandwidth_meV": 70, "fastest_magnon_speed_km_per_s": 34, "mean_spins_with_what_they_induce_μB": {"Co": 2.81}, "chief_couplings": [{"pair": "Co–Co", "distance_Å": 3.21, "neighbours": 2, "spins": "opposed", "J_meV": -46.4}, {"pair": "Co–Co", "distance_Å": 6.42, "neighbours": 2, "spins": "parallel", "J_meV": 1.1}, {"pair": "Co–Co", "distance_Å": 8.31, "neighbours": 8, "spins": "parallel", "J_meV": -0.05}]}, "structure": {"cell": {"a": 7.102, "b": 13.575, "c": 6.419}, "sites": [["Rb", "8j", 0.166, 0.3538, 0], ["Co", "4a", 0, 0, 0.25], ["Se", "8j", 0.1782, 0.099, 0]], "relaxed_in": "r²SCAN+rVV10", "starting_structure": "a calculated one from the Materials Project"}, "ground_state": {"method": "r²SCAN+rVV10", "program": "dft", "energy_above_hull_meV_per_atom": 0, "magnetic_order": "antiferromagnetic"}, "notes_on_the_results": {"notes": ["In this calculation it is an insulator.", "All of one atom's couplings add up to: Co +95.3 meV. In such a sum each counts as positive where it favours this order. The model fades them out between 7 and 14 Å, and each sum is of the faded ones, though the chief couplings are given whole. In the model, parallel spins lie 94 meV per spin above this order, with the structure held.", "This order isn't quite stable in the model, but cooling it in UppASD finds nothing that is lower by a thousandth of its energy.", "In a classical Monte Carlo (UppASD) it orders at 15 K, against 369 K in mean field. Its couplings of over a twentieth of the strongest join the spins only into chains. The Monte Carlo's figure then rests on what little holds the order together, and on the shape of the sample that was simulated, so it isn't given as a value. Whether and where the real crystal orders would also depend on quantum fluctuations and on the anisotropy, which is left out.", "The magnons are from linear spin-wave theory without anisotropy. The long waves' speed in the slowest direction couldn't be settled."]}, "run_times": {"this_property": ["r²SCAN single point (10 atoms, 48 k-points, spin-polarised, light settings): 17 s on 4 vCPUs (AMD EPYC).", "r²SCAN single point with exchange couplings (10 atoms, 75 k-points, spin-polarised): 2.3 min on 16 vCPUs (AMD EPYC).", "UppASD, classical Heisenberg Monte Carlo temperature scan with the model's ground state and spin waves (2 spins and 68 couplings per cell, supercells of some thousands of spins): 19 s on 16 vCPUs (Intel Xeon).", "Together these used 43 vCPU-minutes."]}}